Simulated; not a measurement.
{"formula": "Li3PO4", "space_group": "Pnma", "property": "surface energy and band edges", "of": {"face": "(3 1 0)", "termination": "2 Li (out of Li6P2O4), with O at 0.16 Å, O at 0.25 Å, Li4P2O4 (out of Li6P2O4) at 1.47 Å and O at 1.67 Å beneath it as cut"}, "method": {"name": "r²SCAN on a slab, with HSE06 for the band edges that are marked so", "program": "dft", "known_error": "In our tests on ten faces, ionisation energies were on average 0.4 eV off in HSE06 and 0.8 in r²SCAN, and up to 1.1 and 1.7 too low (MgO), and seven faces' affinities 0.3 and 0.4 eV off on average, and up to 0.9 and 1.2; the surface energy is untested."}, "notes": ["The band edges are the crystal's own, and leave out the face's states in the gap.", "The cut isn't flat, but goes round some atoms.", "The cut breaks 15.5 Li–O (1.93 to 1.98 Å) bonds per nm², for the two new faces together.", "The slab is bare and stoichiometric. A learned potential (PET-OMat) chose its cut and starting positions, from which r²SCAN relaxed it, with its middle held. A reconstruction may have been missed.", "The remaining notes are on the crystal's structure and ground state.", "The gap in r²SCAN is typically 20 to 30% too narrow, by our tests."], "caution": "Some of these results are doubtful; see the notes after them.", "values": {"surface_energy_J_per_m2": 0.61, "ionisation_energy_eV": 6.37, "electron_affinity_eV": -0.32, "ionisation_energy_hse06_eV": 7.24, "electron_affinity_hse06_eV": -0.63, "filled_surface_states_above_valence_top_eV": 0.23, "tensile_surface_stress_averaged_over_directions_N_per_m": 0.2, "outer_atoms_move_out_from_slab_middle_A": {"Li": -0.11}}, "structure": {"cell": {"a": 10.444, "b": 6.092, "c": 4.906}, "sites": [["Li", "4c", 0.076, 0.25, 0.2024], ["Li", "8d", 0.1639, 0.5018, 0.8033], ["P", "4c", 0.4118, 0.25, 0.8089], ["O", "4c", 0.051, 0.25, 0.7951], ["O", "4c", 0.4109, 0.25, 0.1241], ["O", "8d", 0.1586, 0.5428, 0.2053]], "relaxed_in": "r²SCAN", "starting_structure": "a measured one from the Crystallography Open Database", "slab": {"atoms": 192, "thickness_A": 18.1, "surface_cell": {"a": 4.91, "b": 21.05, "gamma": 90.0}}}, "ground_state": {"method": "r²SCAN", "program": "dft", "energy_above_hull_meV_per_atom": 0, "magnetic_order": "none"}, "notes_on_the_results": {"notes": ["The slab's lowest empty level lies 0.8 eV below the crystal's conduction band. It isn't counted as a state of the face, since it is bound by under 0.7 eV, if at all, and so probably spreads into the vacuum.", "The gap is wider than any in our tests, so the band edges may be off by more than in those."]}, "run_times": {"this_property": ["The learned potential PET-OMat, first guess at the structure, which DFT may not use (32 atoms): 9 s on 4 vCPUs (AMD EPYC).", "The learned potential PET-OMat, screening and relaxations of candidate slabs, 4 runs: from 81 s (at most 128 atoms, 1 face) to 14 min (at most 128 atoms, 13 faces) on 16 vCPUs (AMD EPYC), summing to 25 min.", "r²SCAN relaxation in a fixed cell, 6 runs (cell with vacuum): from 8 s (32 atoms, 12 k-points, 5 steps) to 52 s (96 atoms, 4 k-points, 5 steps) on 16 vCPUs, summing to 2.9 min.", "r²SCAN single point, 7 runs (cell with vacuum): from 11 s (64 atoms, 20 k-points) to 34 s (192 atoms, 5 k-points) on 16 vCPUs, summing to 2.8 min.", "r²SCAN single point, 5 runs (32 atoms): from 19 s (60 k-points) to 38 s (20 k-points, cell with vacuum) on 4 vCPUs (Intel Xeon), summing to 2.3 min.", "r²SCAN single point with band energies, 3 runs (cell with vacuum): from 49 s (64 atoms, 20 k-points, bands at 22 k-points) to 4.2 min (192 atoms, 5 k-points, bands at 13 k-points) on 16 vCPUs (Intel Xeon), summing to 9.0 min.", "r²SCAN single point with band energies, 2 runs (32 atoms, bands at 1 k-point): 16 s (18 k-points) and 19 s (30 k-points) on 4 vCPUs (Intel Xeon).", "HSE06 single point with band energies (32 atoms, 18 k-points, bands at 2 k-points): 17 s on 16 vCPUs (AMD EPYC).", "HSE06 single point, 3 runs (cell with vacuum): from 12 s (32 atoms, 6 k-points) to 1.7 min (96 atoms, 3 k-points) on 16 vCPUs, summing to 3.5 min.", "Together these used 12 vCPU-hours.", "These runs were for 3 cuts of its faces together."]}}